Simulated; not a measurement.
{"formula": "PdSnS4", "space_group": "P2/m", "property": "effective masses", "method": {"name": "r²SCAN+rVV10 without spin–orbit coupling or phonons, as the bare bands' conductivity masses, averaged over each edge's carriers at 300 K", "program": "The DFT code and BoltzTraP2 26.3.1"}, "notes": ["The layers lie in the ab plane.", "A carrier's mass is the harmonic mean over directions.", "The distance to the next band is the least at one k-point, among the states within 0.1 eV of the edge.", "Coordinates of k are in the reciprocal axes of the conventional cell."], "caution": "Some of these results are doubtful; see the notes after them.", "structure": {"cell": {"a": 6.178, "b": 3.593, "c": 6.079, "beta": 108.07}, "sites": [["Pd", "1a", 0, 0, 0], ["Sn", "1e", 0.5, 0.5, 0], ["S", "2m", 0.2414, 0, 0.7563], ["S", "2n", 0.2165, 0.5, 0.2279]], "relaxed_in": "r²SCAN+rVV10", "starting_structure": "a calculated one from the Alexandria database"}, "values": {"electron_mass_mₑ": 0.43, "electron_masses_by_direction_mₑ": {"along b": 0.36, "at 8° from [10−1]": 0.43, "at 9° from [101]": 0.55}, "electron_mass_within_layers_mₑ": 0.4, "electron_density_of_states_mass_mₑ": 1.1, "effective_density_of_conduction_states_at_300_K_per_cm3": 2.8e+19, "conduction_bottom_at": "near k = (0.26, 0.26, 0.25)", "distance_to_the_next_conduction_band_eV": 1.23, "hole_mass_mₑ": 1.1, "hole_masses_by_direction_mₑ": {"at 8° from c": 0.49, "along b": 2.3, "at 8° from the normal to the bc plane": 4.1}, "hole_mass_within_layers_mₑ": 2.7, "hole_density_of_states_mass_mₑ": 4.6, "effective_density_of_valence_states_at_300_K_per_cm3": 2.4e+20, "valence_top_at": "near k = (0.17, 0.05, −0.05)", "distance_to_the_next_valence_band_eV": 0.04}, "ground_state": {"method": "r²SCAN+rVV10", "program": "dft", "energy_above_hull_meV_per_atom": 54, "magnetic_order": "none"}, "notes_on_the_results": {"notes": ["The gap of these bands, 0.49 eV, is well under HSE06's with spin–orbit coupling, 1.01, so their edges may be other states than the real ones, or have other shapes.", "The remaining notes are on the crystal's structure and ground state.", "In r²SCAN+rVV10, a gap as narrow as this crystal's is often half the real one, or less."], "on_the_method": {"known_error": "These bands' gap is far from HSE06's, which our tests don't cover, and a light band's mass can then be off by a factor of two or more."}}, "run_times": {"this_property": ["r²SCAN+rVV10 single point with band energies, 2 runs (6 atoms, 180 k-points): 10 s (bands at 2 k-points) and 12 s (bands at 113 k-points) on 4 vCPUs.", "r²SCAN+rVV10 single point with band energies, 4 runs (6 atoms, 180 k-points): from 6 s (bands at 298 k-points) to 8 s (bands at 320 k-points) on 16 vCPUs (AMD EPYC), summing to 27 s.", "BoltzTraP2, band interpolation and Boltzmann transport (6 atoms, 4 bands, 639 irreducible k-points): 11 s on 4 vCPUs (AMD EPYC).", "Together these used 9.4 vCPU-minutes."]}}